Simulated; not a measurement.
{"formula": "NaZnInCl6", "space_group": "P-31c", "property": "orbital make-up of the electronic states", "method": {"name": "r²SCAN+rVV10, with Löwdin's projections of the states", "program": "our DFT code", "known_error": "In our tests on 61 crystals, our DFT code and VASP agreed within 0.05 eV on a centre and 1 point on a share nine times in ten, but another choice of orbitals often changes a share by 10 to 60% of itself, and typically moves a centre by 0.1 eV, or by 0.3 for an early metal's d and 0.7 for a metal's p."}, "notes": ["Our DFT code projects the states on free atoms' orbitals, made orthogonal by Löwdin's method, and our own script averages over energy, so counts and shares are approximate.", "A shell's centre is the mean energy of the middle 80% of its filled states, over all its element's atoms, and its marks are the means around their 10% and 90% points. Its count includes its share of the bonds, so a formally empty shell has one too.", "In our tests against measurement (in arXiv:1505.05245 and arXiv:2007.11150), r²SCAN put the d states of Zn and Cd 1.6 to 3.2 eV too high.", "Energies are from the valence-band top, and states are counted down to −17 eV. A shell may have gaps between its marks, so its centre is a mean and needn't be a level. Weight in a distant band can pull a mark far out, and the centre too.", "The shares of the highest filled and the lowest empty state are means over any states that are degenerate with them. Those within 0.3 eV can differ, since a flatter band nearby can outweigh that state.", "The rest of the states lies in shells that aren't named, such as most elements' outer s, or in no orbital, as between the atoms. Most metals' empty p shells aren't projected on, so their neighbours' counts and shares take in part of that weight.", "These states are calculated without spin–orbit coupling, which would split In 5p.", "The remaining notes are on the crystal's structure and ground state.", "The gap of a halide in r²SCAN+rVV10 is typically 25 to 35% too narrow, by our tests."], "structure": {"cell": {"a": 6.366, "c": 12.09}, "sites": [["Na", "2b", 0, 0, 0], ["Zn", "2c", "1/3", "2/3", 0.25], ["In", "2d", "2/3", "1/3", 0.25], ["Cl", "12i", 0.0081, 0.3616, 0.1331]], "relaxed_in": "r²SCAN+rVV10", "starting_structure": "a calculated one from the Alexandria database"}, "values": {"filled_shells": {"Zn 3d": {"electrons_per_atom": 10.0, "centre_eV": -4.67, "lower_mark_eV": -4.9, "upper_mark_eV": -3.6}, "In 5s": {"electrons_per_atom": 0.8, "centre_eV": -6.03, "lower_mark_eV": -14.2, "upper_mark_eV": -4.0}, "In 5p": {"electrons_per_atom": 1.4, "centre_eV": null, "lower_mark_eV": null, "upper_mark_eV": -1.7}, "Cl 3p": {"electrons_per_atom": 5.5, "centre_eV": -1.3, "lower_mark_eV": -3.5, "upper_mark_eV": -0.2}}, "shares_within_0.3_eV_of_the_valence_band_top_percent": {"Cl 3p": 96, "Zn 3d": 3, "the rest": 1}, "shares_within_0.3_eV_of_the_conduction_band_bottom_percent": {"In 5s": 45, "Cl 3p": 28, "the rest": 27}, "shares_of_the_highest_filled_state_percent": {"Cl 3p": 97, "Zn 3d": 3, "the rest": 1}, "shares_of_the_lowest_empty_state_percent": {"In 5s": 39, "Cl 3p": 21, "the rest": 39}}, "ground_state": {"method": "r²SCAN+rVV10", "program": "our DFT code", "energy_above_hull_meV_per_atom": 4, "magnetic_order": "none"}, "notes_on_the_results": {"notes": ["Part of In 5p lies far down, among the s bands, which pull its lower mark down to −13.9 eV, and can pull its centre too, which comes out at −7.19 eV, so neither is given as a value."]}, "run_times": {"this_property": ["Our DFT code, r²SCAN+rVV10 single point with density of states (18 atoms, 75 k-points, 500-point k-mesh for the density of states): 28 s on 16 vCPUs (Intel Xeon)."]}}